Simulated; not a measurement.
{"formula": "YCrFe11", "space_group": "Imm2", "property": "electric field gradients and quadrupole couplings", "method": {"name": "r²SCAN", "program": "dft", "known_error": "In our tests on 74 crystals, none a known magnet or with a U, 83 quadrupole couplings lay typically 10% from the measured ones, but small ones can be far off, and in four salts with nearly degenerate d orbitals Fe's Mössbauer splittings were mostly 1.6 to 3 times too large."}, "notes": ["The gradients are for atoms at rest. Vzz is the tensor's principal value of largest size. A coupling is the size of eQVzz/h, for the isotope's tabulated quadrupole moment Q (Stone, IAEA, INDC(NDS)-0833, 2021). A site's number counts its element's sites in the structure's order.", "The gradients are those of the magnetic state, whose order, uneven filling of the orbitals or slight distortion can give a site a gradient or an asymmetry that the structure's symmetry forbids. Where it makes a site's atoms differ, the largest is given. An NQR line leaves out the hyperfine field of that order, which would split it.", "The remaining notes are on the crystal's structure and ground state.", "r²SCAN puts the magnetic metals Cr, Fe and Co too low in energy beside many of their compounds, so one that has been made can seem unstable, most of all where that element is among its competing phases.", "r²SCAN can give a metal moments that are too large, or that the real one lacks, and can choose the wrong order."], "caution": "Some of these results are doubtful; see the notes after them.", "structure": {"cell": {"a": 4.812, "b": 8.414, "c": 8.562}, "sites": [["Y", "2a", 0, 0, 0], ["Cr", "2a", 0, 0, 0.3697], ["Fe", "2a", 0, 0, 0.6454], ["Fe", "2b", 0, 0.5, 0.2766], ["Fe", "2b", 0, 0.5, 0.7355], ["Fe", "4d", 0, 0.29, 0.5101], ["Fe", "4d", 0, 0.3573, 0.01], ["Fe", "8e", 0.2519, 0.2513, 0.2566]], "relaxed_in": "r²SCAN", "starting_structure": "a calculated one from the Materials Project"}, "values": {"sites": {"Y": {"Vzz_1e21_V_per_m2": 2.41, "asymmetry": 0.36}, "Cr": {"Vzz_1e21_V_per_m2": -2.9, "asymmetry": 0.66, "Vzz_axis": "along b", "isotope": "53Cr", "quadrupole_coupling_size_MHz": 10.5, "highest_NQR_line_MHz": 5.63}, "Fe1": {"Vzz_1e21_V_per_m2": -3.75, "asymmetry": 0.87}, "Fe2": {"Vzz_1e21_V_per_m2": -4.85, "asymmetry": 0.28}, "Fe3": {"Vzz_1e21_V_per_m2": -7.43, "asymmetry": 0.16}, "Fe4": {"Vzz_1e21_V_per_m2": -6.44, "asymmetry": 0.9}, "Fe5": {"Vzz_1e21_V_per_m2": 3.08, "asymmetry": 0.3}, "Fe6": {"Vzz_1e21_V_per_m2": -5.01, "asymmetry": 0.72}}}, "ground_state": {"method": "r²SCAN", "program": "dft", "energy_above_hull_meV_per_atom": 26, "magnetic_order": "ferrimagnetic"}, "notes_on_the_results": {"notes": ["By Löwdin's projections, Cr's d orbitals hold 4.95 electrons, and dxy + dx²−y² − (dxz + dyz)/2 − dz² is −0.05, with z along the axis of Vzz. These counts move charge from anions to cations, so they compare only between sites with like neighbours, and to about 0.03 electron. A positive imbalance makes Vzz more positive, but uneven p orbitals, which aren't counted, often outweigh it.", "At Y, Fe1, Fe2, Fe3, Fe4, Fe5 and Fe6, a coarser mesh of k-points may change the gradient by up to a quarter, or by 0.04 × 10²¹ V/m² where it is small.", "Where the asymmetry is near 1, Vzz's sign and axis say little."]}, "run_times": {"this_property": ["r²SCAN single point with electric field gradients, 2 runs (13 atoms, spin-polarised): 88 s (500 k-points) and 2.9 min (1,215 k-points) on 16 vCPUs (AMD EPYC).", "r²SCAN single point (13 atoms, 500 k-points, spin-polarised): 89 s on 16 vCPUs (AMD EPYC).", "Together these used 94 vCPU-minutes."]}}